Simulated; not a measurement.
{"film": "amorphous InGaZnO₄ (cooled at 3 K/ps)", "defect": "one added H", "method": "Plane-wave PAW DFT in VASP 6.6.1, with the potentials In_d, Ga_d_GW, Zn, O and H, at 450 eV, in a periodic amorphous cell of about 72 metal atoms, made self-consistent at the one k-point (¼, ¼, ¼). Each run begins with a rough one in PBEsol, which in a charged cell gives a BRMIX warning, as it starts from neutral atoms. Every run is a single point at a structure that r²SCAN relaxed in our DFT code, in a cell that a learned potential had quenched. A defect's structure is a minimum from a search about one site. It needn't be the lowest there, nor its charge the stable one. The cell has one defect for about 100 O, and a uniform background cancels any charge. Its O are matched to the perfect film's by the least movement, which also names any vacant site, and a distance from the defect is from the nearest of that site and its H. r²SCAN and LAK are meta-GGAs, and HSE06 is a screened hybrid. A shift is a core electron's binding energy, as XPS sees it, less its element's mean in the perfect cell. An initial-state shift has no hole, and is that of the depth of r²SCAN's 1s level, for the metals too. A shift with the hole comes from the cost in total energy of taking an electron from one atom's O 1s, In 3d, Ga 2p or Zn 2p shell and out of the cell, while the valence electrons relax, without spin, and the atoms and the other core electrons are held. That cost less the 1s level's depth is set against its mean over eight O, or two atoms of that metal, drawn at random from the perfect cell, and the difference is added to the initial-state shift. A defect's cell is aligned with the perfect one on the levels of the half of the atoms that lie furthest from the defect. The atoms described are any hydroxyl's O, the nearest metal to any H on metal and, where electrons are trapped, the nearby metal or pair of metals whose spheres gain most s electrons in r²SCAN. Beside an H, those must also match the metals that hold the electrons in our DFT code. If that leaves no O or no metal, the most changed one is added, which is that within 4 Å whose 1s level the defect moves most, up or down. In, Ga and Zn count as bonded to O within 2.65, 2.35 and 2.5 Å, and to H within 2.45, 2.2 and 2.25, and H to O within 1.3.", "film's_making": "The film is modelled by 8 cubic, periodic and stoichiometric cells of 168 atoms, with no surface and no hydrogen of their own. A learned potential cooled each from a melt, at 3 K/ps from 1,900 to 700 K, at no pressure. r²SCAN relaxed the cells to zero pressure, though a cube keeps a shear stress of about 1 GPa, and aged them: it put a vacancy (neutral, and +2) or a proton at each O, or a hydride beside each metal atom, relaxed, undid that and relaxed again, and kept any form that was over 0.04 eV lower with no O–O or metal–metal bond. A wider search can still find lower ones. A sputtered or ALD film isn't made so, and its structure may differ.", "known_errors": "An initial-state shift can have the wrong sign beside a defect: in our first 450 or so defects, r²SCAN's hole added 0.4 to 1.0 eV at a hydroxyl, and took 0.3 to 1.0 eV from a metal with trapped electrons, 0.2 ± 0.1 from a hydride's metal and 0.1 ± 0.2 from an O beside a vacancy. Beside a charged defect that was alone, with no free carriers, the shifts would be roughly 0.2 eV higher for each positive charge and lower for each negative one, which can be 100% of them, and that isn't added. The few drawn atoms leave the zero of the shifts with a hole unsure by about 0.04 eV, or 8% of a shift of 0.5 eV. In five defects' cells, a cutoff of 600 eV or four k-points moved r²SCAN's shifts by at most 0.01 eV, or 2% of their mean size. Between gases, such shifts were within about 5% of those of PySCF with all electrons, though each metal had only two or three gases. No larger cell was tried, and no second code has repeated a film.", "lab_check": "Against hydroxyls' measured O 1s shifts in eight crystalline hydroxides and oxyhydroxides, r²SCAN's were 14% (0.16 eV) off on average, mostly too small, which passes our bar of 25%. LAK's and HSE06's were 12% off. In amorphous InGaZnO₄, ZnGa₂O₄ and ZnAl₂O₄, seven separations of O 1s from a metal's line, less the same in that metal's own oxide, were 92% (0.23 eV) off in r²SCAN, which misses that bar, though the sources themselves scatter by 0.1 to 0.3 eV. The shifts of metal–metal bonds in GaSe and InSe had the right sign and were 33% too small, but are too few for a test. No shift at a vacancy or a hydride was checked.", "series": "XPS shifts: added H atoms in amorphous InGaZnO₄ (cooled at 3 K/ps)", "cell": {"name": "cell 3, site 111", "atoms_with_no_defect": "In24 Ga24 Zn24 O96", "side_Å": 12.85, "film's_density_g/cm³": 5.88}, "charge": "−1", "hydrogen_is": "a hydroxyl", "atoms_within_4_Å_of_the_defect_or_described_below,_by_their_numbers_in_this_cell,_xyz_in_Å": "H 168: 0.00 0.00 0.00; O 80: -0.71 0.73 0.06; O 97: 1.02 -0.90 0.72; Ga 33: -0.14 1.57 1.77; Ga 26: -2.44 0.10 0.18; Zn 63: -0.37 -1.45 1.96; O 75: -0.86 -0.42 -2.41; O 107: 1.64 1.78 1.37; O 111: -2.21 -1.38 1.30; O 145: 1.70 1.28 -2.07; In 23: 2.96 0.02 1.07; O 106: -0.30 0.26 3.13; In 4: 1.59 -2.78 0.13; Ga 30: 0.11 1.06 -3.06; Zn 62: -0.46 -2.23 -2.55; O 104: -0.46 -3.49 0.62; Zn 55: -2.26 -2.85 -0.04; In 1: 2.21 2.85 -0.65; O 136: -3.60 -0.77 -0.99; O 113: 1.07 -3.20 -1.82; O 163: -3.48 1.53 0.56; O 74: -1.57 3.56 -0.45; O 121: -1.85 1.88 -2.98; O 129: 3.52 -1.89 0.22; In 12: -2.24 2.97 1.57", "about_this_form": ["Its H is bonded as at charge +1, and metals nearby trap the two further electrons. Except in Ga-rich films with no In, such forms nearly always lie over their site's form at +1 in HSE06, even with the Fermi level at the conduction edge.", "The film doesn't go back once this defect is undone, so its changes include a lasting rearrangement."], "atoms": [{"line": "O 1s of atom 80", "is": "a hydroxyl's O", "neighbours_(and_how_many_O_each_metal_has)": "Ga at 1.84 Å (4 O), Ga at 1.99 Å (3 O); H at 1.017 Å", "from_the_defect_Å": 1.02, "in_the_perfect_film": "Ga at 1.81 Å (4 O), Ga at 1.89 Å (5 O), In at 2.10 Å (6 O)", "moved_from_there_Å": 0.99, "initial-state_shift_in_r²SCAN_eV": 0.58, "of_which_the_change_from_the_perfect_film_eV": 0.32, "shift_with_the_hole_eV": {"r²SCAN": 0.96, "LAK": 1.04, "HSE06": 0.96}}, {"line": "In 3d of atom 12", "is": "a metal with a share of the trapped electrons", "neighbours": "O at 2.15, 2.17, 2.17, 2.21 and 2.38 Å; nearest metal Ga at 2.53 Å", "from_the_defect_Å": 4.04, "in_the_perfect_film": "O at 2.10, 2.11, 2.15, 2.17, 2.19 and 2.37 Å; nearest metal Ga at 3.01 Å", "moved_from_there_Å": 0.4, "s_electrons_gained_in_r²SCAN": 0.12, "initial-state_shift_in_r²SCAN_eV": -0.19, "of_which_the_change_from_the_perfect_film_eV": -0.28, "shift_with_the_hole_eV": {"r²SCAN": -0.59, "LAK": -0.61, "HSE06": -0.65}}, {"line": "Ga 2p of atom 33", "is": "a metal with a share of the trapped electrons", "neighbours": "O at 1.84, 1.90 and 1.99 Å; nearest metal In at 2.53 Å", "from_the_defect_Å": 2.38, "in_the_perfect_film": "O at 1.80, 1.81, 1.84 and 1.87 Å; nearest metal Zn at 2.84 Å", "moved_from_there_Å": 0.93, "s_electrons_gained_in_r²SCAN": 0.12, "initial-state_shift_in_r²SCAN_eV": 0.19, "of_which_the_change_from_the_perfect_film_eV": 0.38, "shift_with_the_hole_eV": {"r²SCAN": -0.38, "LAK": -0.4, "HSE06": -0.41}}], "other_atoms_within_4_Å": {"columns": "the atom (and its neighbours), its distance from the defect in Å, its initial-state shift in r²SCAN, and the change in that from the perfect film, in eV", "rows": ["O 97 (In2Zn, was In2GaZn) 1.54 -0.42 -0.46", "Ga 26 (4 O, was 5 O) 2.44 0.38 0.15", "Zn 63 (5 O, was 4 O) 2.47 0.00 -0.13", "O 75 (InGaZn, was InGa2Zn) 2.59 -0.18 -0.65", "O 107 (In2GaZn) 2.78 0.18 0.26", "O 111 (InGaZn2) 2.92 0.54 0.30", "O 145 (InGa2) 2.97 0.28 0.26", "In 23 (6 O) 3.15 0.02 -0.10", "O 106 (InGaZn2, was InGaZn) 3.16 0.31 0.04", "In 4 (5 O) 3.21 -0.29 -0.23", "Ga 30 (5 O) 3.24 0.28 -0.12", "Zn 62 (4 O, was 5 O) 3.41 0.12 -0.05", "O 104 (In2Zn3, was In2Zn2) 3.58 -0.20 -0.08", "Zn 55 (4 O) 3.64 0.07 0.10", "In 1 (5 O, was 6 O) 3.67 0.41 0.36", "O 136 (InGa2, was InGa2Zn) 3.81 0.52 0.40", "O 113 (In2Zn2) 3.83 0.30 0.00", "O 163 (In2Ga, was In2Ga2) 3.84 -0.31 -0.04", "O 74 (In2Ga, was In3Ga) 3.92 -0.68 -0.34", "O 121 (In2Ga2) 3.98 0.02 -0.40", "O 129 (In2Ga) 4.00 -0.41 -0.03"]}, "initial-state_shifts_in_r²SCAN_of_the_cell's_95_O_other_than_a_hydroxyl's": {"mean_change_from_the_perfect_film_of_the_13_within_4_Å_eV": -0.06, "greatest_eV": {"here": 0.94, "at_the_same_sites_in_the_perfect_film": 1.07}, "number_over_+0.8_eV": {"here": 3, "at_the_same_sites_in_the_perfect_film": 1}}, "rough_addition_to_the_shifts_beside_the_defect_if_it_were_alone,_with_no_background_or_free_carriers,_as_a_point_charge_in_the_film's_calculated_static_permittivity_eV": -0.21, "mean_seconds_for_one_hole_on_16_vCPUs,_with_the_last_two_starting_from_r²SCAN's_orbitals": {"the start in PBEsol": 284, "r²SCAN": 479, "LAK": 565, "HSE06": 2977}, "run_times": ["r²SCAN ground state, with core levels and field gradients, in VASP, 2 runs (168 to 169 atoms): 847 to 910 s each on 16 vCPUs (AMD EPYC, Intel Xeon).", "single points with a core hole in r²SCAN, then LAK, then HSE06, in VASP, 3 runs (169 atoms): 3,629 to 5,505 s each on 16 vCPUs (AMD EPYC).", "LAK ground state, with core levels and field gradients, in VASP (169 atoms): 665 s on 16 vCPUs (Intel Xeon).", "HSE06 ground state, with core levels and field gradients, in VASP (169 atoms): 3,062 s on 16 vCPUs (AMD EPYC)."]}